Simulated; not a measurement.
{"formula": "BaNiF4", "space_group": "Cmc2_1", "property": "formation and cohesive energy", "units": {"formation energy": "eV per atom", "cohesive energy": "eV per atom"}, "notes": ["The measured volume is a single paper's, mostly at room temperature, and other papers' can differ from it by 1 or 2%.", "These energies are for 0 K, without zero-point motion, and without spin–orbit coupling unless their method names it.", "The starting structure is a measured one from the Crystallography Open Database, with 12 atoms in the primitive cell.", "The ground states with a U are in r²SCAN+U (U = 2.4 eV on Ni) and PBE+U (U = 6.2 eV on Ni).", "Each ground state has the lowest of a few collinear magnetic orders, which needn't be the real crystal's.", "A method without structure_from relaxed the crystal itself. Its time sums all of its runs on this crystal, with any search of magnetic orders. A method with structure_from starts from that ground state, whose runs its time leaves out, and so does one with relaxed_again_from, which then relaxes the crystal by its own method. Runs on elements and free atoms, which many crystals share, are mostly left out too. Machines differ, so like runs' times can differ severalfold. K-points are counted before symmetry."], "notes_on_several_methods": [{"methods": ["B3LYP", "HSE06", "HSE06+D3", "HSEsol", "PBE0", "r²SCAN0", "r²SCANh"], "note": "Elemental Ni's magnetic order and energy are in doubt, since its d orbitals have several states. In our tests in HSE06, a ferromagnet of lower symmetry lay 0.05 eV per atom below the cubic one that was compared."}], "calculated": {"the local density approximation": [{"method": "LDA", "program": "dft", "notes": ["Its PAW files were made for PBE, and in tests two programs' LDA formation energies typically differed by 0.01 eV per atom, and by 0.02 in oxides."], "values": {"formation energy": -2.967}, "volume_above_measured_percent": -8.7, "magnetic_order": "antiferromagnetic", "vCPU_hours": 1.2, "longest_run": "LDA single point with band energies (24 atoms, 120 k-points, bands at 92 k-points, spin-polarised): 88 s on 16 vCPUs (Intel Xeon)"}], "GGAs": [{"method": "BLYP", "program": "dft", "values": {"formation energy": -2.953}, "volume_above_measured_percent": 7.8, "magnetic_order": "antiferromagnetic", "vCPU_hours": 0.99, "longest_run": "BLYP single point with band energies (24 atoms, 120 k-points, bands at 84 k-points, spin-polarised): 80 s on 16 vCPUs (Intel Xeon)"}, {"method": "PBE", "program": "dft", "values": {"formation energy": -2.81}, "volume_above_measured_percent": 4.0, "magnetic_order": "antiferromagnetic", "vCPU_hours": 0.97, "longest_run": "PBE single point with band energies (24 atoms, 120 k-points, bands at 85 k-points, spin-polarised): 74 s on 16 vCPUs (Intel Xeon)"}, {"method": "PBEsol", "program": "dft", "values": {"formation energy": -2.789}, "volume_above_measured_percent": -2.5, "magnetic_order": "antiferromagnetic", "vCPU_hours": 1.0, "longest_run": "PBEsol single point with band energies (24 atoms, 120 k-points, bands at 87 k-points, spin-polarised): 55 s on 16 vCPUs (AMD EPYC)"}, {"method": "revPBE", "program": "dft", "values": {"formation energy": -2.713}, "volume_above_measured_percent": 9.0, "magnetic_order": "antiferromagnetic", "vCPU_hours": 0.92, "longest_run": "revPBE single point with band energies (24 atoms, 120 k-points, bands at 85 k-points, spin-polarised): 67 s on 16 vCPUs (Intel Xeon)"}, {"method": "RPBE", "program": "dft", "values": {"formation energy": -2.729}, "volume_above_measured_percent": 10.6, "magnetic_order": "antiferromagnetic", "vCPU_hours": 0.94, "longest_run": "RPBE single point with band energies (24 atoms, 120 k-points, bands at 85 k-points, spin-polarised): 79 s on 16 vCPUs (Intel Xeon)"}], "GGAs with dispersion forces": [{"method": "PBE+D3", "program": "dft", "values": {"formation energy": -2.832}, "volume_above_measured_percent": 1.6, "magnetic_order": "antiferromagnetic", "vCPU_hours": 1.1, "longest_run": "PBE+D3 single point (24 atoms, 120 k-points, spin-polarised): 73 s on 16 vCPUs (Intel Xeon)"}, {"method": "revPBE+D3", "program": "dft", "values": {"formation energy": -2.748}, "volume_above_measured_percent": 4.5, "magnetic_order": "antiferromagnetic", "vCPU_hours": 1.6, "longest_run": "revPBE+D3 single point with band energies (24 atoms, 120 k-points, bands at 85 k-points, spin-polarised): 3.8 min on 16 vCPUs (Intel Xeon)"}], "meta-GGAs": [{"method": "r²SCAN", "program": "dft", "values": {"formation energy": -3.242, "cohesive energy": 4.94}, "volume_above_measured_percent": -0.8, "magnetic_order": "antiferromagnetic", "vCPU_hours": 1.1, "longest_run": "r²SCAN single point with band energies (24 atoms, 120 k-points, bands at 85 k-points, spin-polarised): 1.8 min on 16 vCPUs (Intel Xeon)"}, {"method": "r²SCAN+D3", "program": "dft", "values": {"formation energy": -3.254}, "volume_above_measured_percent": -2.1, "magnetic_order": "antiferromagnetic", "vCPU_hours": 0.9, "longest_run": "r²SCAN+D3 relaxation (12 atoms, 48 k-points, spin-polarised, 6 steps): 57 s on 4 vCPUs (Intel Xeon)"}, {"method": "r²SCAN+D4", "program": "dft", "values": {"formation energy": -3.259}, "volume_above_measured_percent": -1.6, "magnetic_order": "antiferromagnetic", "vCPU_hours": 1.0, "longest_run": "r²SCAN+D4 single point with band energies (24 atoms, 120 k-points, bands at 85 k-points, spin-polarised): 64 s on 16 vCPUs (Intel Xeon)"}, {"method": "r²SCAN+rVV10", "program": "dft", "values": {"formation energy": -3.279, "cohesive energy": 5.06}, "volume_above_measured_percent": -3.2, "magnetic_order": "antiferromagnetic", "vCPU_hours": 1.2, "longest_run": "r²SCAN+rVV10 single point with band energies (24 atoms, 120 k-points, bands at 85 k-points, spin-polarised): 69 s on 16 vCPUs (Intel Xeon)"}], "functionals with a Hubbard U": [{"method": "PBE+U", "program": "dft", "is_fitted_to_such_measurements": true, "notes": ["The reference energies of O₂, F₂, Cl₂ and each metal with a U, and most values of U, were fitted to measured formation enthalpies, which may have included this crystal's."], "values": {"formation energy": -3.269}, "volume_above_measured_percent": 5.8, "magnetic_order": "antiferromagnetic", "vCPU_hours": 1.3, "longest_run": "PBE+U single point with band energies (24 atoms, 120 k-points, bands at 21 k-points, spin-polarised): 2.3 min on 16 vCPUs (Intel Xeon)"}, {"method": "r²SCAN+U", "program": "dft", "is_fitted_to_such_measurements": true, "notes": ["The reference energies of O₂, F₂, Cl₂ and each metal with a U, and most values of U, were fitted to measured formation enthalpies, which may have included this crystal's."], "values": {"formation energy": -3.273}, "volume_above_measured_percent": 0.0, "magnetic_order": "antiferromagnetic", "vCPU_hours": 1.1, "longest_run": "r²SCAN+U single point with band energies (24 atoms, 120 k-points, bands at 84 k-points, spin-polarised): 91 s on 16 vCPUs (Intel Xeon)"}], "hybrid functionals": [{"method": "B3LYP", "program": "dft", "values": {"formation energy": -3.362}, "volume_above_measured_percent": 4.8, "magnetic_order": "antiferromagnetic", "vCPU_hours": 5.6, "longest_run": "B3LYP single point (24 atoms, 18 k-points, spin-polarised): 5.5 min on 16 vCPUs (Intel Xeon)"}, {"method": "HSE06", "program": "dft", "values": {"formation energy": -3.272}, "volume_above_measured_percent": 2.0, "magnetic_order": "antiferromagnetic", "vCPU_hours": 4.7, "longest_run": "HSE06 single point (24 atoms, 18 k-points, spin-polarised): 4.0 min on 16 vCPUs (AMD EPYC)", "notes_on_the_results": {"notes": ["Its formation energy is from bcc Ba (space group Im-3m), fcc Ni (space group Fm-3m, antiferromagnetic in the lowest state that our search found in HSE06, unlike the real metal) and F₂ molecules."]}}, {"method": "HSE06+D3", "program": "dft", "values": {"formation energy": -3.295}, "volume_above_measured_percent": -1.1, "magnetic_order": "antiferromagnetic", "vCPU_hours": 8.0, "longest_run": "HSE06+D3 single point (24 atoms, 18 k-points, spin-polarised): 7.5 min on 16 vCPUs (AMD EPYC)"}, {"method": "HSEsol", "program": "dft", "values": {"formation energy": -3.268}, "volume_above_measured_percent": -2.7, "magnetic_order": "antiferromagnetic", "vCPU_hours": 32, "longest_run": "HSEsol relaxation (24 atoms, 18 k-points, spin-polarised, 8 steps): 89 min on 16 vCPUs (Intel Xeon)"}, {"method": "PBE0", "program": "dft", "values": {"formation energy": -3.291}, "volume_above_measured_percent": 1.8, "magnetic_order": "antiferromagnetic", "vCPU_hours": 6.8, "longest_run": "PBE0 relaxation (24 atoms, 18 k-points, spin-polarised, 6 steps): 6.1 min on 16 vCPUs (AMD EPYC)", "notes_on_the_results": {"notes": ["Its formation energy is from bcc Ba (space group Im-3m), fcc Ni (space group Fm-3m, antiferromagnetic in the lowest state that our search found in PBE0, unlike the real metal) and F₂ molecules."]}}, {"method": "r²SCAN0", "program": "dft", "values": {"formation energy": -3.595}, "volume_above_measured_percent": -1.3, "magnetic_order": "antiferromagnetic", "vCPU_hours": 4.5, "longest_run": "r²SCAN0 single point (24 atoms, 18 k-points, spin-polarised): 3.2 min on 16 vCPUs (AMD EPYC)", "notes_on_the_results": {"notes": ["Its formation energy is from bcc Ba (space group Im-3m), fcc Ni (space group Fm-3m, antiferromagnetic in the lowest state that our search found in r²SCAN0, unlike the real metal) and F₂ molecules."]}}, {"method": "r²SCANh", "program": "dft", "values": {"formation energy": -3.396}, "volume_above_measured_percent": -1.0, "magnetic_order": "antiferromagnetic", "vCPU_hours": 5.3, "longest_run": "r²SCANh single point (24 atoms, 18 k-points, spin-polarised): 5.5 min on 16 vCPUs (AMD EPYC)"}]}}